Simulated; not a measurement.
{"fragment": "C2H4", "formula": "C2H4", "face": "tetragonal MoSi₂(110)", "about": "Part of a network of reactions for the thermal atomic layer deposition of MoSi2 on itself. The slab was cut from the crystal at rev-vdW-DF2's lattice (a = 3.215, c = 7.867 Å), and is 6.8 Å thick, with its lowest 50% of atoms held and Mo and Si outermost. In rev-vdW-DF2 its surface energy is 8% above that of the lowest face that was tried, (112), at chemical potentials midway between those of the film's equilibria with its two neighbouring solids. In rev-vdW-DF2's tests of this slab with Cl, CO and an adatom, a finer k-mesh than the energies' moved an energy of adsorption by up to 0.005 eV (0.2%), a wider cell (where the site was the same) by 0.007 eV (0.3%), and more held layers by 0.04 eV (2.1%), where the percentages are of those energies' mean size. The film is taken to be this form of the crystal, though it may grow in another, or be amorphous.", "method": "Plane-wave PAW DFT. rev-vdW-DF2 made the structures and vibrations, from starts that learned potentials proposed, and r²SCAN+rVV10, optB88-vdW and RPBE are single points on those structures. optB88-vdW is close kin to rev-vdW-DF2, so their agreement shows little, and RPBE has no dispersion, so it binds large fragments too weakly. A star marks what is adsorbed. Each fragment is alone in its cell on a clean face, where a film that grows is crowded and rough. Energies are electronic, with no zero-point energy unless they say so. The slab is Mo28Si56, with its lowest 42 atoms held, in a cell of 1.25 nm² by 22.5 Å, with a dipole correction. Its k-mesh is 2×2 shifted for structures and 3×3 for energies, which are extrapolated from a Gaussian smearing of 0.2 eV. Each energy had a search for lower electronic states. rev-vdW-DF2's also tested for a magnet, and the other methods have spin only where it found one. Free molecules and solids were relaxed in rev-vdW-DF2 too, in cells and meshes of their own, and each method has one cutoff for them and the slab. Atoms count as bonded within 1.22 times the sum of their covalent radii plus 0.1 Å, and hollows of different stacking aren't told apart. Wavenumbers are with the slab held still, so by the reduced mass the stretch of a bond to one of its atoms is too low, by up to about half where that atom is much the lighter.", "search": "The learned potential PET-MAD relaxed 40 starts, which were made by docking it at random sites. It then tried 16 changes to the lowest. Another learned potential relaxed 96 more starts. DFT relaxed 4 of the proposed structures.", "known_errors": ["Against 9 binding energies of H, O and small molecules on Ru, Rh and Ir, derived from measurements, the mean absolute error was 0.33 eV (29% of the mean size) in rev-vdW-DF2, 0.49 (43%) in r²SCAN+rVV10, 0.33 (29%) in optB88-vdW and 0.29 (25%) in RPBE. In rev-vdW-DF2, all of them were too strong. RPBE's error is mostly that of NH₃ and two alkanes, which it binds too weakly or not at all. In rev-vdW-DF2, 7 differences between them of over 0.2 eV (0.61 on average) were 25% off, and 100% had the right sign. So rev-vdW-DF2 missed our pass mark (0.2 eV and 25%, with differences under 50% off and 85% right in sign). Trends between faces are barely tested. No measured case had a halogen, a precursor or a large ligand, or was on Mo or a compound.", "A random 75 early fragments were searched again, about three times as hard and from another seed. In rev-vdW-DF2 that found a state over 0.1 eV lower (3% of a mean formation energy) in 6 of them, by at most 0.8 eV. The larger ones among them had had about 50 to 65 starts on PET-MAD, where later ones have 112."], "adsorption_energy_eV": {"reaction": "C2H4(g) → C2H4*", "rev-vdW-DF2": -1.25, "r²SCAN+rVV10": -1.44, "optB88-vdW": -1.14, "RPBE": -0.36, "range": "1.08 eV, 103% of their mean size (0.30 eV without RPBE)", "signs": "agree"}, "formation_energy_eV": {"reaction": "2 CH4(g) → C2H4* + 2 H2(g)", "rev-vdW-DF2": 1.1, "r²SCAN+rVV10": 1.18, "optB88-vdW": 1.17, "RPBE": 2.06, "range": "0.96 eV, 70% of their mean size (0.08 eV without RPBE)", "signs": "agree"}, "desorption": {"about": "Whole, by detailed balance with an ideal gas, assuming that every collision sticks with no barrier, on 15 sites a nm². It may react sooner. The adsorbate's atoms vibrate harmonically on a rigid slab, with imaginary modes and those under 50 cm⁻¹ raised to that, which understates the entropy of what is loosely bound.", "°C": [200, 300, 400], "rev-vdW-DF2_zero_point_change_on_adsorbing_eV": 0.01, "free_energy_of_adsorption_at_10_Pa_eV": {"rev-vdW-DF2": [0.01, 0.28, 0.54], "r²SCAN+rVV10": [-0.18, 0.09, 0.36], "optB88-vdW": [0.12, 0.39, 0.65]}, "log10_rate_constant_per_s": {"rev-vdW-DF2": [4.3, 6.6, 8.2], "r²SCAN+rVV10": [2.3, 4.9, 6.8], "optB88-vdW": [5.4, 7.5, 9.0], "range": [3.1, 2.6, 2.2]}, "unbound_at_this_structure_or_too_weakly_bound_for_a_rate_in": ["RPBE"]}, "in_rev-vdW-DF2": {"bonded": "C to 1 Mo and 1 Si (×2); H to 1 Mo (×2)", "bonds_to_the_slab_Å": {"C1–Si(s)": [1.95], "C1–Mo(s)": [2.62], "H3–Mo(s)": [2.11], "C4–Si(s)": [1.95], "C4–Mo(s)": [2.62], "H6–Mo(s)": [2.1]}, "own_bonds_Å": {"C1–H2": 1.1, "C1–H3": 1.15, "C1–C4": 1.51, "C4–H5": 1.1, "C4–H6": 1.15}, "bader_charge_e": -1.3, "bader_charges_e": {"C1": -0.63, "H2": 0.04, "H3": -0.06, "C4": -0.63, "H5": 0.04, "H6": -0.06}, "work_function_eV": {"clean": 4.45, "with_it": 4.16}, "d_band_centre_of_the_bonded_atoms_when_clean_eV": -0.11, "largest_move_of_a_slab_atom_Å": 0.17, "wavenumbers_cm-1": "212 289 309 471 529 639 708 903 972 1043 1123 1158 1386 1412 2423 2445 2920 2924", "poses_and_their_eV_above_it_on_the_structures_mesh": [["C to 1 Mo and 1 Si (×2); H to 1 Mo (×2)", 0.0], ["C to 1 Mo (×2)", 0.03]], "structure_Å": "C1 0.00 0.00 1.70; H2 0.76 -0.05 2.50; H3 -0.59 -0.97 1.88; C4 -0.94 1.18 1.70; H5 -1.71 1.24 2.50; H6 -0.35 2.15 1.88; Si(s) 0.93 0.26 0.01; Mo(s) -0.89 -1.71 -0.07; Si(s) -1.87 0.92 0.01; Mo(s) -0.05 2.89 -0.07"}, "run_times": ["a search for a fragment's poses with the learned potential PET-MAD (90 atoms): 125 s on 16 vCPUs (AMD EPYC).", "relaxations with a learned potential, and not DFT (90 atoms): 11 s on one shared H100.", "rev-vdW-DF2 relaxation of a slab, 5 runs (84 to 90 atoms): 23 to 219 s each on 16 vCPUs (AMD EPYC, Intel Xeon).", "rev-vdW-DF2 single point on a slab, with a search for lower electronic states, 4 runs (84 to 90 atoms): 35 to 346 s each on 16 vCPUs (AMD EPYC, Intel Xeon).", "r²SCAN+rVV10 single point on a slab, with a search for lower electronic states, 2 runs (84 to 90 atoms): 105 to 251 s each on 16 vCPUs (AMD EPYC, Intel Xeon).", "optB88-vdW single point on a slab, with a search for lower electronic states, 2 runs (84 to 90 atoms): 63 to 145 s each on 16 vCPUs (Intel Xeon).", "RPBE single point on a slab, with a search for lower electronic states, 2 runs (84 to 90 atoms): 101 to 155 s each on 16 vCPUs (Intel Xeon).", "rev-vdW-DF2 force constants of an adsorbate by finite differences in the DFT code (90 atoms): 735 s on 16 vCPUs (Intel Xeon)."]}